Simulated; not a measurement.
{"formula": "C11H14Cl2F4N2OOs", "space_group": "P-1", "property": "Bader charges", "method": {"name": "r²SCAN+rVV10, with Bader's analysis of the density", "program": "our DFT code", "known_error": "In our tests on over 100 crystals, our DFT code's and VASP's mean charges of an element differed by 0.01 e in the median, and by about 0.3 e at most, in perchlorates, where our DFT code's match a calculation with all the electrons."}, "notes": ["Sites are numbered by element in the order of the structure's list, and are given only where an element's atoms differ by 0.05 e or more.", "A Bader charge is not an oxidation state: in a salt it's usually smaller, and in an alloy it also counts how the atoms share the space.", "Our own script averages the atoms' charges, and gives any maximum of the density on a bond between two like atoms of a non-metal or metalloid to those atoms.", "The values leave out spin–orbit coupling.", "The remaining notes are on the crystal's structure and ground state.", "Without a U, the gap in r²SCAN+rVV10 of a compound with moments on an open d shell can be several times too narrow.", "The magnetic orders were compared without spin–orbit coupling, which is strong on Os, and can change which is lowest.", "r²SCAN+rVV10 can choose the wrong magnetic order, or give one to a crystal that really has none."], "caution": "The crystal's structure or ground state is in some doubt; see the notes after the results.", "values": {"mean_charges_e": {"N": -1.34, "H": 0.22, "Os": 2.08, "C": 0.23, "O": -1.24, "Cl": -0.56, "F": -0.68}, "charges_of_unlike_sites_e": {"H1": 0.61, "H2": 0.17, "H3": 0.16, "H4": 0.61, "H5": 0.17, "H6": 0.17, "H7": 0.19, "H8": 0.16, "H9": 0.14, "H10": 0.13, "H11": 0.14, "H12": 0.13, "H13": 0.15, "H14": 0.15, "C1": 0.63, "C2": 0.43, "C3": 0.44, "C4": 0.04, "C5": 0.05, "C6": -0.01, "C7": 0.46, "C8": 0.07, "C9": 0.0, "C10": 0.04, "C11": 0.44}, "mean_basin_volumes_Å3": {"N": 10.9, "H": 4.6, "Os": 12.4, "C": 10.0, "O": 20.6, "Cl": 29.6, "F": 14.9}}, "structure": {"cell": {"a": 7.73, "b": 9.832, "c": 10.342, "alpha": 83.4, "beta": 67.66, "gamma": 74.84}, "sites": [["N", "2i", 0.1706, 0.1764, 0.3569], ["N", "2i", 0.2867, 0.3148, 0.1498], ["H", "2i", 0.0175, 0.2896, 0.8187], ["H", "2i", 0.0018, 0.2964, 0.2464], ["H", "2i", 0.0782, 0.3954, 0.3402], ["H", "2i", 0.1643, 0.3751, 0.7312], ["H", "2i", 0.133, 0.3208, 0.0218], ["H", "2i", 0.1713, 0.297, 0.5087], ["H", "2i", 0.1771, 0.0472, 0.2087], ["H", "2i", 0.2609, 0.0857, 0.6503], ["H", "2i", 0.259, 0.6665, 0.9373], ["H", "2i", 0.2694, 0.8267, 0.338], ["H", "2i", 0.3103, 0.8455, 0.5625], ["H", "2i", 0.2798, 0.6468, 0.1749], ["H", "2i", 0.4122, 0.3445, 0.8042], ["H", "2i", 0.4528, 0.3114, 0.2689], ["Os", "1a", 0, 0, 0], ["Os", "1h", 0.5, 0.5, 0.5], ["C", "2i", 0.1196, 0.3036, 0.2763], ["C", "2i", 0.1936, 0.1905, 0.4776], ["C", "2i", 0.1983, 0.0485, 0.3061], ["C", "2i", 0.2442, 0.0727, 0.5535], ["C", "2i", 0.2488, 0.9284, 0.3791], ["C", "2i", 0.2713, 0.9398, 0.5043], ["C", "2i", 0.2705, 0.3244, 0.0236], ["C", "2i", 0.3898, 0.668, 0.9515], ["C", "2i", 0.4024, 0.6587, 0.0827], ["C", "2i", 0.4264, 0.3378, 0.905], ["C", "2i", 0.4522, 0.3185, 0.1641], ["O", "2i", 0.0356, 0.3853, 0.8017], ["Cl", "2i", 0.2363, 0.56, 0.4285], ["Cl", "2i", 0.319, 0.0208, 0.8914], ["F", "2i", 0.0499, 0.8481, 0.8795], ["F", "2i", 0.06, 0.8731, 0.1473], ["F", "2i", 0.3478, 0.6098, 0.6633], ["F", "2i", 0.4058, 0.3341, 0.6]], "relaxed_in": "r²SCAN+rVV10", "starting_structure": "a measured one from the Crystallography Open Database"}, "ground_state": {"method": "r²SCAN+rVV10", "program": "our DFT code", "energy_above_hull_meV_per_atom": 245, "magnetic_order": "ferromagnetic", "kind_of_order_is_decided_in_this_method": false}, "notes_on_the_results": {"notes": ["The remaining notes are on the crystal's structure and ground state.", "Its volume ends 5% smaller than in the measured structure from which it began. The calculation leaves out thermal and zero-point expansion.", "The magnetic order is undecided, since the lowest states are too close to rank with confidence."]}, "run_times": {"this_property": ["Our DFT code, r²SCAN+rVV10 single point with Bader charges (70 atoms, 80 k-points, spin-polarised): 3.0 min on 16 vCPUs (AMD EPYC)."]}}